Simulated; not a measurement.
{"formula": "BN", "space_group": "P6_3/mmc", "property": "quasiparticle band gap", "method": {"name": "G₀W₀ from r²SCAN, without phonons or spin–orbit coupling", "program": "dft", "known_error": "In our tests on 44 semiconductors without heavy atoms, none an oxide, G₀W₀ from r²SCAN missed the measured band gap by 0.15 eV on average, and was more often too wide."}, "notes": ["Excitons absorb light below this gap: by some tens of meV in a covalent semiconductor, by up to several tenths of an eV in an oxide, and by 1 to 4 eV where molecular ions or separate groups, such as NO₂⁻ or VO₄³⁻, hold them.", "The DFT code gives the quasiparticle levels, and our own scripts extrapolate them in plane waves and k-points and interpolate them onto a denser mesh of k-points.", "Coordinates of k are in the reciprocal axes of the conventional cell.", "The remaining notes are on the crystal's structure and ground state.", "A crystal with this formula and space group has been made, but this one began from another, predicted structure, and needn't have the same arrangement of atoms."], "caution": "Some of these results are doubtful; see the notes after them.", "structure": {"cell": {"a": 2.5, "c": 6.587}, "sites": [["B", "2b", 0, 0, 0.25], ["N", "2c", "1/3", "2/3", 0.25]], "relaxed_in": "r²SCAN+rVV10", "starting_structure": "a calculated one from the Alexandria database"}, "values": {"band_gap_eV": 5.67, "gap_type": "indirect, but nearly direct", "valence_top_at": "H", "conduction_bottom_at": "K", "least_direct_gap_eV": 5.68, "least_direct_gap_at": "near k = (0.33, 0.33, 0)", "numerical_error_eV": 0.06, "quasiparticle_weight_at_valence_top": 0.8, "quasiparticle_weight_at_conduction_bottom": 0.83, "gap_between_the_same_states_in_r²SCAN_eV": 4.16, "gap_between_the_same_states_with_bare_exchange_eV": 11.9}, "measured": ["Measured: band gap 6.4 eV (hexagonal, approximate).", "Measured: band gap 5.9 eV (h-BN, approximate).", "Measured: band gap 5.97 eV (hexagonal, single crystal).", "Measured on BN (hexagonal (layered), P63/mmc): smallest direct gap 6.42 eV (film, 300 K, photocurrent excitation spectroscopy).", "Measured on BN (hexagonal layered, P63/mmc): smallest direct gap 6.36 eV (film, 300 K, photocurrent excitation spectroscopy)."], "ground_state": {"method": "r²SCAN+rVV10", "program": "dft", "energy_above_hull_meV_per_atom": 0, "band_gap_eV": 4.11, "magnetic_order": "none"}, "notes_on_the_results": {"notes": ["G₀W₀ starts from r²SCAN without rVV10, whose gap on this structure is 4.14 eV.", "Other k-points, in another valley or along a flat band, lie so near an edge in energy that whether the gap is direct is too close to tell. Taken at face value, the valence band is about as high at a point near k = (0.31, 0.31, 0) as at H.", "In r²SCAN+rVV10 the valence-band top is at a point near k = (0.31, 0.31, 0), where G₀W₀'s band is too near its own top to tell which is higher.", "On 324 k-points, with the screening and the empty bands cut off at 100 eV, G₀W₀'s gap is an unconverged 5.23 eV. Extrapolating the mesh, from 144 and 324 points, changes that by −0.03 eV. Extrapolating the basis, by runs with harder PAW files and cutoffs of up to 600 eV on a coarser mesh, changes it by +0.47 eV. The numerical error is about ±0.06 eV, mostly from the basis."]}, "run_times": {"this_property": ["G₀W₀@r²SCAN quasiparticle energies with their ground state, 6 runs (4 atoms): from 5 s (24 k-points, 89 bands, 100 eV screening cutoff) to 69 s (24 k-points, 1,198 bands, 600 eV screening cutoff) on 4 vCPUs (AMD EPYC), summing to 2.1 min.", "r²SCAN+rVV10 single point with band energies (4 atoms, 324 k-points, bands at 42 k-points): 5 s on 4 vCPUs (AMD EPYC).", "Together these used 8.8 vCPU-minutes."]}}